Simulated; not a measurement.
{"formula": "C12H14N2O5", "space_group": "P-1", "property": "relaxed structure and formation energy", "method": {"name": "r²SCAN+rVV10", "program": "dft", "known_error": "On molecular and organic crystals with hydrogen in our tests, none with a Hubbard U, it put 14 formation energies 0.1 eV per atom below their measured enthalpies, and made volumes 5% too small, on average. Its competing phases and elements may have used any of our builds. Put on one zero, their energies agreed within 0.13 meV per atom in nine of ten, but about one magnetic run in fifty ended in another state."}, "notes": ["The hull is built from a list of measured and predicted phases of these elements, in the same method. Most of those were relaxed by a learned potential and then loosely by DFT, which in a few left the potential's cell as it was.", "The formation energy leaves out zero-point energy, which matters with so much hydrogen, and in our tests those of compounds rich in N–H bonds lay 0.06 to 0.19 eV per atom below their measured enthalpies.", "The cohesive energy is relative to free atoms, and not to free molecules.", "An organic compound can lie far above the hull and still keep, since its bonds change only over high barriers.", "The groups are judged by their atoms' distances, and leave out bonds to metals.", "A label such as C1 counts that element's sites, in the structure's order.", "The formation energy is relative to graphite, H₂ molecules, O₂ molecules and N₂ molecules.", "Our list of phases has no other structure of this formula, so none was compared.", "In a crystal of molecules, the gap in r²SCAN+rVV10 was typically 35 to 45% narrower than by G₀W₀ in our tests."], "structure": {"cell": {"a": 6.389, "b": 6.858, "c": 13.815, "alpha": 93.97, "beta": 97.62, "gamma": 103.51}, "sites": [["C", "2i", 0.0042, 0.2643, 0.1253], ["C", "2i", 0.1299, 0.1977, 0.2131], ["C", "2i", 0.1548, 0.3287, 0.0501], ["C", "2i", 0.2168, 0.0203, 0.1811], ["C", "2i", 0.2356, 0.4303, 0.4766], ["C", "2i", 0.2519, 0.3262, 0.5584], ["C", "2i", 0.261, 0.6373, 0.4909], ["C", "2i", 0.2928, 0.4278, 0.6526], ["C", "2i", 0.2998, 0.7423, 0.5837], ["C", "2i", 0.307, 0.1959, 0.035], ["C", "2i", 0.3149, 0.636, 0.6649], ["C", "2i", 0.3157, 0.3094, 0.7385], ["H", "2i", 0.0254, 0.1522, 0.2681], ["H", "2i", 0.0643, 0.6112, 0.8521], ["H", "2i", 0.0642, 0.3356, 0.9779], ["H", "2i", 0.1334, 0.8604, 0.9073], ["H", "2i", 0.083, 0.8841, 0.1628], ["H", "2i", 0.205, 0.3537, 0.4032], ["H", "2i", 0.2327, 0.1648, 0.5494], ["H", "2i", 0.2653, 0.3233, 0.2467], ["H", "2i", 0.2591, 0.4807, 0.0721], ["H", "2i", 0.3173, 0.9032, 0.5934], ["H", "2i", 0.3321, 0.9871, 0.2393], ["H", "2i", 0.3439, 0.7149, 0.7379], ["H", "2i", 0.3643, 0.3328, 0.8807], ["H", "2i", 0.4295, 0.9691, 0.0797], ["O", "2i", 0.2109, 0.6532, 0.3233], ["O", "2i", 0.2528, 0.9291, 0.4178], ["O", "2i", 0.3111, 0.1301, 0.7292], ["O", "2i", 0.3432, 0.4189, 0.8237], ["O", "2i", 0.4146, 0.2146, 0.9645], ["N", "2i", 0.241, 0.7476, 0.4046], ["N", "2i", 0.3286, 0.0589, 0.0961]], "relaxed_in": "r²SCAN+rVV10", "before_relaxation": {"source": "a measured one from the Crystallography Open Database", "space_group": "P-1", "cell": {"a": 6.611, "b": 6.972, "c": 13.968, "alpha": 93.86, "beta": 97.26, "gamma": 101.43}, "sites": [["C", "2i", 0.0151, 0.2645, 0.1239], ["C", "2i", 0.1303, 0.1943, 0.2097], ["C", "2i", 0.1637, 0.3301, 0.0509], ["C", "2i", 0.2239, 0.0238, 0.1793], ["C", "2i", 0.2386, 0.4371, 0.4795], ["C", "2i", 0.2556, 0.3326, 0.56], ["C", "2i", 0.26, 0.6388, 0.4946], ["C", "2i", 0.2935, 0.4295, 0.653], ["C", "2i", 0.2965, 0.7395, 0.586], ["C", "2i", 0.311, 0.1962, 0.0349], ["C", "2i", 0.3127, 0.6326, 0.6659], ["C", "2i", 0.316, 0.3099, 0.7379], ["H", "2i", 0.0332, 0.1536, 0.2566], ["H", "2i", 0.0458, 0.6241, 0.8544], ["H", "2i", 0.0799, 0.339, 0.9881], ["H", "2i", 0.1003, 0.8429, 0.9076], ["H", "2i", 0.1119, 0.9046, 0.1626], ["H", "2i", 0.2129, 0.3722, 0.4158], ["H", "2i", 0.2413, 0.194, 0.5517], ["H", "2i", 0.2423, 0.3034, 0.2424], ["H", "2i", 0.2463, 0.4634, 0.0741], ["H", "2i", 0.31, 0.878, 0.5939], ["H", "2i", 0.3223, 0.9986, 0.2343], ["H", "2i", 0.3371, 0.698, 0.7294], ["H", "2i", 0.363, 0.33, 0.8736], ["H", "2i", 0.4251, 0.9895, 0.0851], ["O", "2i", 0.211, 0.6601, 0.3286], ["O", "2i", 0.253, 0.9278, 0.4223], ["O", "2i", 0.31, 0.135, 0.7282], ["O", "2i", 0.3433, 0.4154, 0.8222], ["O", "2i", 0.4127, 0.2121, 0.9645], ["N", "2i", 0.2404, 0.7505, 0.409], ["N", "2i", 0.3343, 0.0625, 0.0958]]}}, "values": {"formation_energy_eV_per_atom": -0.301, "energy_above_hull_meV_per_atom": 256, "cohesive_energy_eV_per_atom": 4.82, "band_gap_eV": 2.53, "gap_is_direct": false, "least_direct_gap_eV": 2.58, "density_g_per_cm3": 1.52, "volume_Å3_per_atom": 8.79, "magnetic_order": "none", "covalent_groups_of_non_metals_per_formula_unit": {"C5H9NO": 1, "C7H5NO4": 1}, "dimensions_of_bonding": 0, "is_polar": false, "nearest_neighbours_Å": {"H–N": 1.02, "H–O": 1.03, "C–H": 1.08, "C–O": 1.22, "O–N": 1.23, "C–C": 1.38}, "neighbours": {"C1, C2 and C3": "2 H at 1.09 to 1.10 Å (106 to 108° apart) and 2 C at 1.50 to 1.53 Å (C–C–C 110 to 115°)", "C4": "2 H at 1.09 and 1.10 Å (107° apart), 1 N at 1.46 Å and 1 C at 1.51 Å (N–C–C 111°)", "C5, C6, C9 and C11": "1 H at 1.08 Å and 2 C at 1.38 to 1.40 Å (C–C–C 118 to 121°)", "C7": "2 C at 1.39 Å and 1 N at 1.46 Å", "C8": "3 C (1 at 1.39, 1 at 1.40 and 1 at 1.49 Å)", "C10": "1 O at 1.26 Å, 1 N at 1.32 Å (O–C–N 120°) and 1 C at 1.50 Å", "C12": "2 O at 1.22 and 1.32 Å (124° apart) and 1 C at 1.49 Å", "H1, H2, H3, H4, H5, H6, H7, H8, H9, H10, H11 and H12": "1 C at 1.08 to 1.10 Å", "H13": "1 O at 1.03 Å, facing 1 O at 1.50 Å (O–H···O 175°)", "H14": "1 N at 1.02 Å, facing 1 O at 1.90 Å (N–H···O 172°)", "O1 and O2": "1 N at 1.23 Å", "O3 and O5": "1 C at 1.22 to 1.26 Å", "O4": "1 H at 1.03 Å and 1 C at 1.32 Å", "N1": "2 O at 1.23 Å (124° apart) and 1 C at 1.46 Å", "N2": "1 H at 1.02 Å and 2 C at 1.32 and 1.46 Å (C–N–C 126°)"}, "lowest_mixture_of_other_formulas": [{"formula": "C", "share_of_atoms": 0.348}, {"formula": "(NH4)2CO3·H2O", "space_group": "Pnma", "share_of_atoms": 0.258, "formation_energy_eV_per_atom": -0.855, "structure_is_from": "OQMD"}, {"formula": "NH3·H2O", "space_group": "Pbca", "share_of_atoms": 0.212, "formation_energy_eV_per_atom": -0.675}, {"formula": "H2O", "space_group": "R-3", "share_of_atoms": 0.182, "formation_energy_eV_per_atom": -1.067, "structure_is_from": "the Materials Project"}], "energy_above_that_mixture_meV_per_atom": 256}, "measured": ["Measured at 180 K: a = 6.611 Å, b = 6.972 Å, c = 13.968 Å, α = 93.86°, β = 97.26° and γ = 101.43° (Moragues-Bartolome et al., CrystEngComm, 2012; COD 7207536). The relaxed volume is 6.9% smaller. In the measured cell, the relaxed fractional coordinates put every atom but H within 0.09 Å of its measured place, and every H within 0.23 Å. A measured place of H is often rough, above all where it was found with X-rays, which hardly see H and put it too near the atom that it is bonded to."], "notes_on_the_results": {"notes": ["DFT reaches this structure both by itself and after a learned potential has taken the relaxation's first steps. No distortion of lower symmetry was looked for, except any that an order of spins or orbitals brings, so the crystal may be unstable against one.", "Its volume ends 7% smaller than in the measured structure from which it began. The calculation leaves out thermal and zero-point expansion.", "The strongest bonds, judged by their lengths, form separate C₇H₅O₄N and C₅H₉ON groups, and the shortest contact between those is H–O at 1.50 Å. Between atoms other than H it is O–O at 2.53 Å.", "No moments survive from a start with parallel spins.", "The band gap is indirect, from the zone-boundary point k = (0, 0, 0.5) to the zone-boundary point k = (0, 0.5, 0). The least direct gap lies at a point near k = (0.11, 0.26, 0.31). Here k is in the reciprocal axes of the conventional cell."]}, "run_times": {"relaxation_and_ground_state": ["The learned potential PET-MAD, first guess at the structure, which DFT may not use (66 atoms): 39 s on 4 vCPUs (Intel Xeon).", "r²SCAN+rVV10 single point, 2 runs (66 atoms, 18 k-points, spin-polarised): 13 to 16 s each on 16 vCPUs (AMD EPYC).", "r²SCAN+rVV10 relaxation, 4 runs (66 atoms): from 8 s (18 k-points, 2 steps) to 42 s (18 k-points, 16 steps) on 16 vCPUs (AMD EPYC), summing to 90 s.", "r²SCAN+rVV10 single point with band energies, 3 runs (66 atoms, 18 k-points): from 13 s (bands at 15 k-points) to 22 s (bands at 78 k-points) on 16 vCPUs (AMD EPYC), summing to 52 s.", "Together these used 48 vCPU-minutes."]}}